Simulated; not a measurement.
{"formula": "RbNaTiF6", "space_group": "P312", "property": "spin–orbit splittings at the band edges", "method": {"name": "r²SCAN with spin–orbit coupling", "program": "dft", "known_error": "In our tests on 11 semiconductors with no atom heavier than tellurium, r²SCAN's split-off energies were typically 5% under the measured ones (in Carrier and Wei, arXiv:cond-mat/0403409), while its gaps are usually too narrow, and its spin splittings have had only one test against measurement (Sakano et al., arXiv:1205.3005)."}, "notes": ["The bands, and so the gap, were made self-consistent with spin–orbit coupling, with no atom moved.", "Coordinates of k are in the reciprocal axes of the conventional cell.", "The remaining notes are on the crystal's structure and ground state.", "The gap of a halide in r²SCAN is typically 25 to 35% too narrow, by our tests."], "structure": {"cell": {"a": 5.662, "c": 5.769}, "sites": [["Rb", "1a", 0, 0, 0], ["Na", "1d", "1/3", "2/3", 0.5], ["Ti", "1f", "2/3", "1/3", 0.5], ["F", "6l", 0.4051, 0.0521, 0.6858]], "relaxed_in": "r²SCAN", "starting_structure": "a calculated one from the Alexandria database"}, "values": {"r²SCAN_gap_without_the_coupling_eV": 5.64, "r²SCAN_gap_with_the_coupling_eV": 5.63, "valence_top_at": "near k = (0.42, 0, 0)", "conduction_bottom_at": "Γ", "valence_spin_splitting_meV": 4, "valence_spin_splitting_coefficient_α_eV_Å": "under 0.05", "conduction_spin_splitting_meV": 0, "conduction_spin_splitting_coefficient_α_eV_Å": "under 0.05"}, "ground_state": {"method": "r²SCAN", "program": "dft", "energy_above_hull_meV_per_atom": 21, "magnetic_order": "none"}, "notes_on_the_results": {"notes": ["Without the coupling, the conduction edge at Γ has three levels within 71 meV. With it, the second pair of levels there lies 62 meV higher than the first, and the third 90 meV higher. The closest fit to one threefold level has a split-off energy of 37 meV, with the reverse of the coupling's sign in p orbitals. That doesn't count as a value, since unrelated levels can fit so small an energy by chance.", "Without the coupling, the valence edge isn't a threefold level that lies clear of the other bands, so it gets no split-off energy.", "Spins at the valence edge: the band's two branches lie 3.7 meV apart. The edge lies 0.107 Å⁻¹ from M, where time reversal makes them meet, and 1.1 meV higher than the band there. Near M they have no splitting that is linear in k, or one with a coefficient under 0.05 eV Å. The fit gives about 0.018, which is too small to be resolved here.", "Spins at the conduction edge: the band's two branches lie within 1 meV of each other. Near Γ they have no splitting that is linear in k, or one with a coefficient under 0.05 eV Å."]}, "run_times": {"this_property": ["r²SCAN+SOC single point with band energies (9 atoms, 4×4×4 k-mesh, with a search for the band edges over many further k-points): 38 s on 16 vCPUs (Intel Xeon)."]}}